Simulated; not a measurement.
{"formula": "TlPtF6", "space_group": "R-3", "property": "band gap under pressure", "method": {"name": "r²SCAN, from cells of slightly less and more volume with the shape and atoms relaxed, at 0 K", "program": "dft", "known_error": "In our tests of r²SCAN on nine mostly stiff crystals without moments, the gap's dE/d ln V was on average 1.0 eV from the measured one and its dE/dP 7 meV per GPa, though a soft crystal's error per GPa can be many times that."}, "notes": ["The slopes leave out spin–orbit coupling, which can change them.", "The remaining notes are on the crystal's structure and ground state.", "In our tests on compounds of Rh, Ir, Pd, Pt or Au with oxygen or a halogen, the gap in r²SCAN was typically 30 to 50% narrower than HSE06's, which may itself be too wide."], "structure": {"cell": {"a": 5.223, "c": 32.563}, "sites": [["Tl", "3a", 0, 0, 0], ["Tl", "3b", 0, 0, 0.5], ["Pt", "6c", 0, 0, 0.2388], ["F", "18f", 0.0157, 0.3606, 0.4635], ["F", "18f", 0.0076, 0.3002, 0.2726]], "relaxed_in": "r²SCAN", "starting_structure": "a guess, made by putting other elements into another crystal's structure, and relaxing or resizing it with learned potentials"}, "values": {"gap_slope_with_pressure_meV_per_GPa": -189, "gap_slope_with_log_volume_eV": 3.32, "least_direct_gap_slope_with_log_volume_eV": 1.44, "hydrostatic_bulk_modulus_GPa": 17.6}, "ground_state": {"method": "r²SCAN", "program": "dft", "energy_above_hull_meV_per_atom": 9, "band_gap_eV": 1.36, "band_gap_with_spin_orbit_eV": 1.27, "magnetic_order": "none"}, "notes_on_the_results": {"notes": ["With 2% less and more volume (steps of 0.02 in ln V), and the shape and atoms relaxed, the pressure changes by +0.39 and −0.32 GPa, which is a bulk modulus of 17.6 GPa. Each 1% of volume changes a by 0.51% and c by −0.03%.", "The r²SCAN gap changes by −67 meV when squeezed and by +66 meV when stretched, so dE/d ln V is 3.32 eV and dE/dP is −188.5 meV per GPa.", "The least direct gap changes by −31 meV when squeezed and by +27 meV when stretched, so its dE/d ln V is 1.44 eV and its dE/dP is −81.7 meV per GPa."]}, "run_times": {"this_property": ["r²SCAN relaxation in a fixed cell, 5 runs (16 atoms, 196 k-points): from 12 s (4 steps) to 28 s (7 steps) on 16 vCPUs (Intel Xeon), summing to 86 s.", "r²SCAN single point with band energies, 3 runs (16 atoms, 49 k-points, bands at 27 k-points): 17 to 18 s each on 4 vCPUs (Intel Xeon), summing to 52 s.", "Together these used 26 vCPU-minutes."]}}